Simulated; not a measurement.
{"formula": "LiCa2C3H", "space_group": "P4/mbm", "property": "surface energy and band edges", "of": {"face": "(2 0 1)", "terminations": ["C, with Ca at 0.35 Å beneath it as cut", "H, with C at 0.57 Å beneath it as cut"]}, "method": {"name": "r²SCAN on a slab", "program": "dft"}, "notes": ["The cut breaks 23.3 Ca–C (2.56 to 2.88 Å), 5.8 Ca–H (2.49 Å) and 2.9 Li–H (1.87 Å) bonds per nm², besides 5.8 Li–C (2.63 Å) contacts, for the two new faces together.", "The slab's two sides differ, so its energy and stress are their means, and any pair of numbers is in the order of the terminations.", "The slab is bare and stoichiometric. A learned potential (PET-OMat) chose its cut.", "The remaining notes are on the crystal's structure and ground state.", "The gap in r²SCAN is typically 20 to 30% too narrow, by our tests."], "caution": "Some of these results are doubtful; see the notes after them.", "structure": {"cell": {"a": 6.792, "c": 3.75}, "sites": [["Li", "2a", 0, 0, 0], ["Ca", "4h", 0.1815, 0.6815, 0.5], ["C", "2d", 0, 0.5, 0], ["C", "4g", 0.3624, 0.8624, 0], ["H", "2b", 0, 0, 0.5]], "relaxed_in": "r²SCAN", "starting_structure": "a measured one from the Crystallography Open Database", "slab": {"atoms": 98, "thickness_A": 17.6, "surface_cell": {"a": 6.79, "b": 10.12, "gamma": 90.0}}}, "values": {"mean_surface_energy_J_per_m2": null, "ionisation_energy_eV": null, "electron_affinity_eV": null}, "ground_state": {"method": "r²SCAN", "program": "dft", "energy_above_hull_meV_per_atom": 0, "magnetic_order": "none"}, "notes_on_the_results": {"notes": ["As cut, the slab has an electric field inside, from a polar cut or from charge that passes between its sides, and it wasn't relaxed. Another termination of this face needn't have one. Such a field tilts a slab's levels, and makes its energy depend on its thickness. So its figures are unreliable, and none is given as a value."], "on_the_method": {"known_error": "None applies, since it gives no value."}}, "run_times": {"this_property": ["The learned potential PET-OMat, first guess at the structure, which DFT may not use (14 atoms): 10 s on 4 vCPUs (AMD EPYC).", "The learned potential PET-OMat, screening and relaxations of candidate slabs, 4 runs (at most 128 atoms): from 1.7 min (1 face) to 8.7 min (11 faces) on 16 vCPUs (AMD EPYC), summing to 17 min.", "r²SCAN single point, 14 runs: from 13 s (70 atoms, 4 k-points, cell with vacuum) to 2.5 min (98 atoms, 48 k-points, cell with vacuum) on 16 vCPUs, summing to 11 min.", "r²SCAN single point, 8 runs: from 7 s (14 atoms, 60 k-points) to 46 s (42 atoms, 10 k-points, cell with vacuum) on 4 vCPUs (AMD EPYC), summing to 2.9 min.", "r²SCAN relaxation in a fixed cell, 9 runs (cell with vacuum): from 11 s (28 atoms, 15 k-points, 11 steps) to 85 s (70 atoms, 6 k-points, 8 steps) on 16 vCPUs, summing to 6.3 min.", "r²SCAN single point with band energies, 4 runs (cell with vacuum): from 25 s (42 atoms, 18 k-points, bands at 26 k-points) to 96 s (70 atoms, 90 k-points, bands at 21 k-points) on 16 vCPUs (AMD EPYC), summing to 4.4 min.", "r²SCAN single point with band energies, 2 runs (14 atoms, 54 k-points, bands at 1 k-point): 5 to 7 s each on 4 vCPUs (AMD EPYC).", "HSE06 single point with band energies (14 atoms, 54 k-points, bands at 4 k-points): 9 s on 16 vCPUs (AMD EPYC).", "HSE06 single point, 4 runs (cell with vacuum): from 29 s (28 atoms, 8 k-points) to 78 s (42 atoms, 18 k-points) on 16 vCPUs, summing to 3.6 min.", "Together these used 11 vCPU-hours.", "These runs were for 5 cuts of its faces together."]}}